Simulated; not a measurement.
{"formula": "Cd4SeS3", "space_group": "R3m", "property": "point defect", "of": {"defect": "interstitial S"}, "method": {"name": "HSE06 supercell at one k-point, with the atoms held where r²SCAN+rVV10 left them after a search in PBEsol, and corrected for its size", "program": "VASP 6.6.1, with our DFT code for the band gap and the permittivities, and pydefect 0.10.1 for the correction", "known_error": "This sort of defect wasn't checked systematically, but donors' levels deeper than 0.1 eV were 0.3 eV from measured ones on average, and anion vacancies' 0.5 eV."}, "notes": ["Charges from +2 to −2 were calculated, in a supercell of 56 atoms whose images lie 11.1 Å apart. There, at one mean-value k-point, away from Γ, VASP relaxed 17 defect structures with PBEsol, and then, with r²SCAN+rVV10, the best at each charge that the defect held. A relaxation stops, often at its first step in the second functional, once it is predicted to gain under 4 meV more in the first or 8 meV in the second, and that gain is counted. One that runs out of steps may have up to 50 meV left. The size correction (after Kumagai and Oba) uses a static permittivity of 9.2.", "Each charge's spin was chosen in PBEsol, at a k-point that splits degenerate levels, so a higher one may be the true one. Only its likeliest places were calculated, so a lower one may have been missed. Only the nearest neighbours are listed, so longer bonds may be left out.", "The remaining notes are on the crystal's structure and ground state.", "The gap in r²SCAN+rVV10 is typically 20 to 30% too narrow, by our tests."], "caution": "Some of these results are doubtful; see the notes after them.", "values": {"host_band_gap_eV": 1.71, "stable_charges": [2, 1, 0], "transition_levels": [{"charges": "+2/+1", "above_valence_band_eV": 0.21, "below_conduction_band_eV": 1.5}, {"charges": "+1/0", "above_valence_band_eV": 0.23, "below_conduction_band_eV": 1.48}]}, "structure": {"cell": {"a": 4.179, "c": 40.993}, "sites": [["Cd", "3a", 0, 0, 0], ["Cd", "3a", 0, 0, 0.2447], ["Cd", "3a", 0, 0, 0.4964], ["Cd", "3a", 0, 0, 0.7481], ["Se", "3a", 0, 0, 0.3091], ["S", "3a", 0, 0, 0.0617], ["S", "3a", 0, 0, 0.5582], ["S", "3a", 0, 0, 0.8099]], "relaxed_in": "r²SCAN+rVV10", "starting_structure": "a calculated one from the Alexandria database"}, "ground_state": {"method": "r²SCAN+rVV10", "program": "our DFT code", "energy_above_hull_meV_per_atom": 7, "magnetic_order": "none"}, "notes_on_the_results": {"notes": ["VASP then ran HSE06 on three of the defect's structures and on the perfect cell, with the atoms held. Those are the states that were stable in r²SCAN or might become so, and the hybrid hasn't tested any other charge. The valence-band top is the perfect cell's highest level, moved by r²SCAN's step from its k-point to the true top, and the gap of 1.7 eV is HSE06's by our DFT code.", "As the Fermi level rises through the gap, the defect's charge goes from +2 to +1, then 0. (+2/+1) lies 0.21 eV above the valence-band top and 1.50 eV below the conduction-band bottom. (+1/0) lies 0.23 eV above the valence-band top and 1.48 eV below the conduction-band bottom. No negative state was found to be stable in the gap.", "Counting from the valence-band top, the study from r²SCAN+rVV10's energies, in the same gap, has (+1/0) at 0.25 eV.", "At a charge of 0, it has 1 S at 2.09 Å and 1 Cd at 2.51 Å, and one S atom has moved 1.1 Å away from it. At a charge of +1, with one unpaired electron and 76% of the atoms' spin on two S, it has 1 S at 2.03 Å, and one S atom has moved 1.0 Å away from it. At a charge of +2, it has 1 S at 2.08 Å and 1 Se at 2.25 Å, and one Se atom has moved 1.0 Å towards it.", "That near the valence-band top, and at so high a charge, (+2/+1) may not lie in the gap at all, given the error of the correction for the cell's size.", "The charge +1 is stable by only 0.01 eV, which is within this method's error, so it may not be stable at all.", "The remaining notes are on the crystal's structure and ground state.", "Another structure of this formula, one from Alexandria in space group Pmn2_1, lies 5 meV per atom below the crystal."]}, "run_times": {"this_property": ["Our DFT code, r²SCAN single point, 2 runs (8 atoms): 6 s (64 k-points) and 13 s (196 k-points) on 4 vCPUs (AMD EPYC).", "Our DFT code, r²SCAN single point with band energies, 3 runs (8 atoms): from 8 s (64 k-points, bands at 7 k-points) to 15 s (64 k-points, bands at 41 k-points) on 4 vCPUs (AMD EPYC), summing to 33 s.", "Our DFT code, HSE06 single point (8 atoms, 100 k-points): 40 s on 16 vCPUs (AMD EPYC).", "Our DFT code, r²SCAN DFPT Γ-point phonons, permittivity and Born charges with their ground state (8 atoms, 128 k-points, 432-point k-mesh for the density and further k-points of its own for the field's response): 83 s on 16 vCPUs (AMD EPYC).", "pydefect, finite-size charge corrections, 18 runs: 2 to 3 s each on 4 vCPUs, summing to 40 s.", "Its runs, timed or not, include those on the perfect crystal, and the semilocal search for the defect's structures."]}}